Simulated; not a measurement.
{"formula": "TlBeBr3", "space_group": "C2/m", "property": "electric field gradients and quadrupole couplings", "method": {"name": "r²SCAN+rVV10", "program": "dft", "known_error": "In our tests on 74 crystals, 83 quadrupole couplings of various elements lay typically 10% from the measured ones, and within 25% four times in five, though small ones can be far off."}, "notes": ["The gradients are for atoms at rest. Vzz is the tensor's principal value of largest size. A coupling is the size of eQVzz/h, for the isotope's tabulated quadrupole moment Q (Stone, IAEA, INDC(NDS)-0833, 2021). A site's number counts its element's sites in the structure's order.", "Spin–orbit coupling is left out, which can move the gradients at and beside Tl. In our tests it moved some heavy elements' by next to nothing, and Bi's in Bi₂Se₃ by over half.", "We haven't compared a gradient at Tl with measurement, so the known error doesn't cover it.", "The remaining notes are on the crystal's structure and ground state.", "Without spin–orbit coupling, the gap in r²SCAN+rVV10 of a halide of Tl or Pb is typically about 10% too narrow.", "With spin–orbit coupling a gap in r²SCAN+rVV10 is usually too narrow, so it needn't be nearer the real one than the gap without."], "caution": "Some of these results are doubtful; see the notes after them.", "structure": {"cell": {"a": 11.22, "b": 9.232, "c": 5.424, "beta": 92.95}, "sites": [["Tl", "4i", 0.1716, 0, 0.7722], ["Be", "4g", 0, 0.3436, 0], ["Br", "4i", 0.3958, 0, 0.2165], ["Br", "8j", 0.1167, 0.2158, 0.2371]], "relaxed_in": "r²SCAN+rVV10", "starting_structure": "a calculated one from the Alexandria database"}, "values": {"sites": {"Tl": {"Vzz_1e21_V_per_m2": 5.2, "asymmetry": 0.8}, "Be": {"Vzz_1e21_V_per_m2": -0.198, "asymmetry": 0.82, "isotope": "9Be", "quadrupole_coupling_size_MHz": 0.254, "highest_NQR_line_MHz": 0.14}, "Br1": {"Vzz_1e21_V_per_m2": -18.4, "asymmetry": 0.16, "Vzz_axis": "at 90° to its shortest bond (to Be)", "isotope": "79Br", "quadrupole_coupling_size_MHz": 137, "highest_NQR_line_MHz": 68.8}, "Br2": {"Vzz_1e21_V_per_m2": 17.3, "asymmetry": 0.2, "Vzz_axis": "towards a neighbouring Be", "isotope": "79Br", "quadrupole_coupling_size_MHz": 129, "highest_NQR_line_MHz": 65.0}}}, "ground_state": {"method": "r²SCAN+rVV10", "program": "dft", "energy_above_hull_meV_per_atom": 0, "magnetic_order": "none"}, "notes_on_the_results": {"notes": ["By Löwdin's projections, Br1's p orbital along the axis of Vzz holds 1.85 electrons, and the two across it 1.67 each on average; Br2's p orbital along the axis of Vzz holds 1.64 electrons, and the two across it 1.83 each on average. These counts move charge from anions to cations, so they compare only between sites with like neighbours, and to about 0.03 electron. In our tests an imbalance of under 0.2 electron followed the gradient poorly.", "Where the asymmetry is near 1, Vzz's sign and axis say little.", "The remaining notes are on the crystal's structure and ground state.", "The crystal's strongest bonds, judged by their lengths, formed layers before its relaxation, and now form a three-dimensional network."]}, "run_times": {"this_property": ["r²SCAN+rVV10 single point with electric field gradients (10 atoms, 147 k-points): 7 s on 16 vCPUs (Intel Xeon).", "r²SCAN+rVV10 single point (10 atoms, 147 k-points): 7 s on 16 vCPUs (Intel Xeon).", "Together these used 3.7 vCPU-minutes."]}}